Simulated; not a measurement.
{"series": "Interstitial Be at the dislocations of GaSb", "what_changes": "the dislocation", "about": "These values are gathered from the members' own records, and the series may have further members that aren't given here. A pair of members is compared in the methods that have both. The methods disagree on it if two put it in opposite orders, each by more than any stated margin, and it's otherwise too close to tell if one is within that margin. Signs are counted likewise. A percentage is null where the mean size is within the margin. Agreement between methods doesn't show that they're right.", "quantities": [{"quantity": "the binding energy at the best place found, with the Fermi level at mid-gap unless a note says otherwise, in eV (positive for attraction)", "methods_and_checks": ["Plane-wave PAW DFT, on periodic arrays of dislocations 1 to 4 nm apart. r²SCAN relaxed the structures, and the other methods are single points. This kind of calculation missed its small check against measurements. In Si, r²SCAN binds neutral O 44% and neutral B 90% more strongly than measured, and neutral Au 53% more weakly, though measurements average over sites. A weaker check of sites, mostly against images of nitride alloys, passed with 9 of 10: in eight cases in GaN, AlN and diamond (four from one experiment) r²SCAN puts the solute on the observed side of the core, as its size alone would, and in GaN it picks the dislocation that gathers more Al, but not the one that gathers more Mg. Binding energies in other hosts, and the charge levels, are unchecked."], "members": [{"member": "90° Shockley partial (Ga core; double period)", "note": "Its record lists doubts.", "r²SCAN": 0.61, "HSE06": 0.61, "dielectric-dependent r²SCAN hybrid": 0.61}, {"member": "90° Shockley partial (Sb core; double period)", "note": "Its charge is −2 at the core and 0 in the perfect crystal. In r²SCAN the clean cell would itself take up charge at that Fermi level, so the neutral line isn't the true reference there. Its record lists other doubts.", "r²SCAN": 1.55, "HSE06": 1.49, "dielectric-dependent r²SCAN hybrid": 1.67}, {"member": "30° Shockley partial (Ga core)", "note": "Its record lists doubts.", "r²SCAN": 0.75, "HSE06": 0.82, "dielectric-dependent r²SCAN hybrid": 0.77}, {"member": "30° Shockley partial (Sb core)", "note": "Its record lists doubts.", "r²SCAN": 0.84, "HSE06": 0.72, "dielectric-dependent r²SCAN hybrid": 0.9}], "agreement": {"margin": 0.03, "all methods": {"on_each_member's_sign": {"agree": 4, "disagree": 0}, "on_each_pair's_order": {"agree": 5, "disagree": 1}}, "HSE06 against r²SCAN": {"on_each_member's_sign": {"agree": 4, "disagree": 0}, "on_each_pair's_order": {"agree": 5, "disagree": 1}, "mean_difference": -0.0275, "mean_absolute_difference_as_percent_of_the_mean_size": 6.7, "mean_absolute_difference_in_changes_between_members_as_percent_of_their_mean_size": 21.6}, "dielectric-dependent r²SCAN hybrid against r²SCAN": {"on_each_member's_sign": {"agree": 4, "disagree": 0}, "on_each_pair's_order": {"agree": 6, "disagree": 0}, "mean_difference": 0.05, "mean_absolute_difference_as_percent_of_the_mean_size": 5.3, "mean_absolute_difference_in_changes_between_members_as_percent_of_their_mean_size": 13.7}}}]}